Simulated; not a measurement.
{"formula": "Y8PtGa2", "space_group": "C2/m", "property": "plasma frequency and Fermi velocity", "method": {"name": "r²SCAN", "program": "The DFT code and BoltzTraP2 26.3.1", "known_error": "In our tests on 28 metals, its plasma frequencies missed the measured ones by 13% in the median and were mostly too high, most of all in the magnets Fe and FeSn, at 1.7 and 2.6 times the measured."}, "notes": ["BoltzTraP2 interpolated the bands from 1504 irreducible k-points. The sums over the Fermi surface are at 300 K, without spin–orbit coupling. The plasma frequency is Drude's, unscreened. All electrons are taken to have one mean free path λ, which isn't calculated. Correlations that make electrons heavier are left out."], "structure": {"cell": {"a": 18.898, "b": 4.921, "c": 6.609, "beta": 103.7}, "sites": [["Y", "4i", 0.0894, 0, 0.4523], ["Y", "4i", 0.1559, 0, 0.9873], ["Y", "4i", 0.2872, 0, 0.6687], ["Y", "4i", 0.4726, 0, 0.2122], ["Pt", "2a", 0, 0, 0], ["Ga", "4i", 0.3158, 0, 0.2441]], "relaxed_in": "r²SCAN", "starting_structure": "a calculated one from the Alexandria database"}, "values": {"plasma_frequency_eV": 1.71, "rms_fermi_velocity_1e5_m_per_s": 2.15, "resistivity_times_mean_free_path_1e-16_ohm_m2": 38.5, "lowest_plasma_frequency_eV": 1.54, "highest_plasma_frequency_eV": 1.82, "resistivity_times_mean_free_path_along_best_axis_1e-16_ohm_m2": 34.8, "resistivity_times_mean_free_path_along_worst_axis_1e-16_ohm_m2": 47.5}, "ground_state": {"method": "r²SCAN", "program": "dft", "energy_above_hull_meV_per_atom": 83, "magnetic_order": "none"}, "notes_on_the_results": {"notes": ["The plasma frequency is 1.82 eV at 26° from [101], 1.76 along b and 1.54 at 27° from [10−1], with a root mean square of 1.71. On their own k-mesh, these sums have 0.66 states per eV and atom at the Fermi level.", "The resistivity times λ is 34.8 × 10⁻¹⁶ Ω m² along b, 35.4 at 32° from [101] and 47.5 at 20° from [10−1], with a harmonic mean of 38.5."]}, "run_times": {"this_property": ["r²SCAN single point with band energies, 7 runs (11 atoms, 196 k-points): from 14 s (bands at 72 k-points) to 56 s (bands at 1,504 k-points) on 16 vCPUs (AMD EPYC), summing to 3.1 min.", "BoltzTraP2, band interpolation and Boltzmann transport, 4 runs (11 atoms, 7 bands): from 3 s (72 irreducible k-points) to 12 s (1,504 irreducible k-points) on 4 vCPUs (AMD EPYC), summing to 22 s.", "Together these used 51 vCPU-minutes."]}}